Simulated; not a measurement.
{"formula": "CrFe5", "space_group": "Cmmm", "property": "magnetocrystalline anisotropy and orbital moments", "method": {"name": "r²SCAN with spin–orbit coupling, in the projected form, by second variation, summed by tetrahedra", "program": "dft", "known_error": "On 20 ferromagnetic metals in our tests, given their measured structures and orders, it had the measured easy direction for 16 and the anisotropy constant within a factor of two for 10, but another order can reverse its sign. r²SCAN has no unique form for spins that can tilt. On 60 random magnets with small cells, in the DFT code but with smearing, older PAW data and coarser k-meshes, the spin–orbit part in its multicollinear form, which we trust less, differed from the projected form's by a median of 21%, and had the other sign for 6. In the projected form, second variation came within 10% of self-consistent runs for 56 of the 58 of those that had both."}, "notes": ["These values belong to the calculated collinear order, which may well not be the real one, and another order would have others.", "The anisotropy field is 2K/M, the magnetic hardness is √(K/μ₀M²), and the bound on the energy product is for a coercivity as large as that field.", "The anisotropy is for 0 K, and includes the dipolar energy. We haven't tested the orbital moments against measurements.", "The remaining notes are on the crystal's structure and ground state.", "r²SCAN puts the magnetic metals Cr, Fe and Co too low in energy beside many of their compounds, so one that has been made can seem unstable, most of all where that element is among its competing phases.", "r²SCAN can give a metal moments that are too large, or that the real one lacks, and can choose the wrong order."], "caution": "The crystal's structure or ground state is in some doubt; see the notes after the results.", "structure": {"cell": {"a": 2.904, "b": 12.08, "c": 4.025}, "sites": [["Cr", "2a", 0, 0, 0], ["Fe", "2c", 0.5, 0, 0.5], ["Fe", "4i", 0, 0.3323, 0], ["Fe", "4j", 0, 0.1668, 0.5]], "relaxed_in": "r²SCAN", "starting_structure": "a calculated one from the Alexandria database"}, "values": {"anisotropy_constant_MJ_per_m3": 0.32, "anisotropy_energy_meV_per_magnetic_atom": 0.023, "easy_axis": "a", "hard_axis": "b", "direction_is_clear_of_the_k_point_error": true, "anisotropy_field_T": 0.47, "magnetic_hardness_parameter": 0.37, "bound_on_the_energy_product_kJ_per_m3": 463, "spin_magnetisation_T": 1.71, "orbital_moments_μB": {"spins along a": {"Cr": -0.019, "Fe2": 0.049, "Fe3": 0.048, "Fe1": 0.049}, "spins along c": {"Cr": -0.015, "Fe2": 0.046, "Fe3": 0.05, "Fe1": 0.055}}}, "ground_state": {"method": "r²SCAN", "program": "dft", "energy_above_hull_meV_per_atom": 68, "magnetic_order": "ferrimagnetic"}, "notes_on_the_results": {"notes": ["In the calculated order, spins are parallel out to 2.46 Å, and opposed in all of the Cr–Fe1 pairs at 2.48 Å and in none of the Fe2–Fe3 pairs at 2.48 Å. An element's sites are numbered as they come in the structure. The real crystal's pattern can be another.", "Spin–orbit coupling is added to the collinear state by second variation. In r²SCAN the spin moments within atomic spheres are Cr −2.27, Fe2 2.70, Fe3 2.67, Fe1 2.66 μB. The magnetic atoms are taken to be those of Cr, Fe2, Fe3 and Fe1.", "The easiest direction is a. Spins along c cost 0.0235 meV per magnetic atom more, and along b, the hardest, 0.0395. The barrier between the first two is K = 0.320 MJ/m³, to within about 0.016 from the k-points and how they are summed.", "In meV per magnetic atom, the energy along c less that along a is made of +0.0079 from spin–orbit coupling in second variation with smearing, −0.0006 from removing the smearing and +0.0162 from the dipolar fields between the atoms (without a sample's shape). Half the change in each element's spin–orbit energy is Cr +0.0023, Fe +0.0054. That splits what two elements cause together equally between them, and would add up to the first part if second order were exact.", "Orbital moments are means over a site's atoms, projected on orthogonalised (Löwdin) atomic orbitals, in second variation, and positive where parallel to the atom's spin.", "The dipolar part is summed over the spin density of the run without spin–orbit coupling. It leaves out each atom's field on itself, taking an atom to be all the points that lie nearest to it. With touching spheres as the atoms, it would be +0.0155 meV per magnetic atom, in place of +0.0162.", "In its projected form, r²SCAN sees the spin density only along the direction that is being tested, so a tilt of the spins away from that direction has no exchange field.", "The finest k-mesh has 5,400 points. The directions' energies are summed on it by tetrahedra, which have no smearing but converge more slowly with the k-mesh. The density, the spin and orbital moments and the elements' shares have a Gaussian smearing of 0.1 eV. The PAW data and the cutoff, of 561 eV, are the defaults of the DFT code.", "The remaining notes are on the crystal's structure and ground state.", "The crystal's relaxation moved far from the starting structure.", "The crystal's relaxation began in space group Amm2 with 6 atoms in the primitive cell, and ended within 0.03 Å of the higher symmetry of space group Cmmm."]}, "run_times": {"this_property": ["r²SCAN single point (6 atoms, 675 k-points, spin-polarised): 18 s on 4 vCPUs (Intel Xeon).", "NumPy and SciPy, dipolar sum over the spin density: 2 s on 4 vCPUs (Intel Xeon).", "r²SCAN single point with force-theorem magnetic anisotropy, continued from the converged state (6 atoms, 675 k-points, 5,400-point k-mesh for the non-self-consistent bands, spin-polarised): 2.9 min on 4 vCPUs (Intel Xeon).", "Together these used 13 vCPU-minutes."]}}